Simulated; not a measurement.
{"subject": "Diffusion of W along the (11-24)[1-100] symmetric tilt boundary of Ru (hcp)", "series": ["Solutes and the host's own atoms diffusing along the (11-24)[1-100] symmetric tilt boundary of Ru (hcp), in which the moving element changes", "Diffusion of W along grain boundaries of Ru (hcp), in which the boundary changes", "Diffusion of W along the (11-24)[1-100] symmetric tilt boundary of metals, in which the host changes"], "method": "Plane-wave PAW r²SCAN, at a cutoff of 450 eV, with no spin–orbit coupling, zero-point energy, tunnelling or entropy. The periodic cell has 120 sites and one defect, 8.3 Å from its images. Its size is fixed, as are the atoms at its second boundary, 12.9 Å away. The perfect crystal's cell has 96 sites, and meshes that are about as dense. A learned potential proposed the defect's forms and the hops between them, some of several atoms at once, within about 4.5 Å of the boundary. An optimiser of ours then relaxed on r²SCAN's forces the forms that might be lowest, and the forms and saddles of the lowest routes, aiming at 0.03 eV/Å, on 6 k-points and with a Gaussian smearing of 0.25 eV. Those runs had no spin. It passed by those of the host's hops that the potential, corrected by the case's DFT results, put about 0.3 eV or more under their route's top. Hops in which atoms pass from site to site in a ring round the cell were left out. Each relaxed hop was traced from end to end, in steps that move no atom by more than about 1 Å, so a short one may have no points but its ends and its top. No frequencies were calculated. Each energy is a single point on 34 k-points, with a search for lower electronic states, extrapolated from a smearing of 0.15 eV. There the program solves a few k-points and interpolates to the rest, and the search's trials take a coarser mesh. The other methods are such single points on r²SCAN's deciding structures, on 34 k-points, scaled to their own volume of Ru: PBEsol (360 eV, lengths × 0.9954) and RPBE (360 eV, lengths × 1.0116). Lengths, charges and moments are r²SCAN's. A route is a chain of hops that carries W on without end, at least partly along the named direction, and its migration barrier is its highest point over that defect's lowest form. A guest and its vacancy or extra atom travel together, within about half the cell's width, so routes on which they part are left out. Each activation energy counts from the lowest state in its own cell, so where the boundary binds the mover it can have a higher one than the crystal and still carry more. An activation energy adds the cost of forming that defect from the lowest state of W in the same cell, with the host's atoms taken from or given to the perfect crystal.", "known_errors": "In random cases without a gap, a second search, twice as hard and on another potential, changed the easiest direction's value by 0.03 eV on average (2% of the mean value), and by over 0.1 eV in 4 of 32, and the other direction's by 0.02 eV on average (1% of the mean value), and by over 0.1 eV in 3 of 32. In tests, mostly of metals' grain boundaries, a new search in a cell of about twice the area changed the easiest direction's value by 0.15 eV on average (8% of the mean value), and by over 0.1 eV in 7 of 12, and the other direction's by 0.13 eV on average (6% of the mean value), and by over 0.1 eV in 3 of 11. One ordered boundary or interface at 0 K isn't a real one, which is more disordered and has many routes.", "lab_check": "This sort missed its lab check, of activation energies in metals. Differences between guests in one metal were off by 0.41 eV, or 148% of their measured size. Differences between metals' self-diffusion were off by 0.50 eV, or 54% of their measured size. Most guests' measurements are of the triple product, which includes segregation, and were compared with the route's top over the guest in the perfect crystal. The median of three of our higher-energy boundaries stood for a polycrystal. Each was taken in its easiest direction, though a real polycrystal needs the harder ones too.", "clean_boundary": {"method": "r²SCAN", "crystal": "hcp", "disorientation_deg": 76.47, "energy_J_m2": 1.985, "excess_volume_A": 0.33, "work_of_separation_J_m2": 5.03, "roomiest_hole_radius_A": 2.19, "roomiest_hole_radius_in_the_bulk_A": 1.89, "repeat_in_coincidence_cells": 1, "found_by": "A search of 1,062 trials on interatomic potentials, ranked by the learned PET-MAD, varied the grains' slide, the boundary's number of atoms and its repeat, at the crystal's composition. r²SCAN relaxed the lowest candidates, and this is the lowest of those that ended soundly, or the simplest that ties with it."}, "doubts": ["Some of these results are doubtful; see the notes after them."], "in_the_perfect_crystal": [{"defect": "W on a site", "searched": {"PET-MAD": {"starts": 5, "forms": 1}, "r²SCAN": {"forms": 1}}, "forms": [{"form": "A", "W": {"neighbours_A": {"Ru": [2.65, 2.65, 2.65, 2.65, 2.65, 2.65, 2.72, 2.72, 2.72, 2.72, 2.72, 2.72]}, "next_atom_beyond_those_A": 3.78, "Voronoi_volume_A3": 13.7, "from_the_nearest_Ru_site_A": 0.0, "Bader_charge_e": 0.91}, "over_the_lowest_form_eV": {"r²SCAN": 0.0}}], "lowest_form_over_the_lowest_state_of_W_here_eV": {"r²SCAN": 0.0, "PBEsol": 0.0, "RPBE": 0.0}}, {"defect": "W in place of Ru, with one Ru vacancy", "searched": {"PET-MAD": {"starts": 40, "forms": 15, "paths": 51}, "r²SCAN": {"forms": 11, "paths": 4, "further_tops_looked_at": 9}}, "forms": [{"form": "A", "W": {"neighbours_A": {"Ru": [2.65, 2.65, 2.65, 2.65, 2.65, 2.65, 2.72, 2.72, 2.72, 2.72, 2.73, 2.74]}, "next_atom_beyond_those_A": 3.77, "Voronoi_volume_A3": 13.7, "from_the_nearest_Ru_site_A": 0.0, "Bader_charge_e": 0.93}, "emptiest_Ru_site_before_it_was_emptied": {"neighbours_A": {"Ru": [2.64, 2.64, 2.64, 2.64, 2.64, 2.64, 2.7, 2.7, 2.7, 2.7, 2.7, 2.7]}, "next_atom_beyond_those_A": 3.78, "Voronoi_volume_A3": 13.5}, "nearest_atom_to_that_site_now_A": 2.61, "W_to_that_A": 5.41, "over_the_lowest_form_eV": {"r²SCAN": 0.0}}, {"form": "B", "W": {"neighbours_A": {"Ru": [2.63, 2.63, 2.64, 2.64, 2.68, 2.68, 2.68, 2.72, 2.72, 2.77, 2.77]}, "next_atom_beyond_those_A": 3.72, "Voronoi_volume_A3": 14.9, "from_the_nearest_Ru_site_A": 0.08, "Bader_charge_e": 0.89}, "emptiest_Ru_site_before_it_was_emptied": {"neighbours_A": {"Ru": [2.64, 2.64, 2.64, 2.64, 2.64, 2.64, 2.7, 2.7, 2.7, 2.7, 2.7, 2.7]}, "next_atom_beyond_those_A": 3.78, "Voronoi_volume_A3": 13.5}, "nearest_atom_to_that_site_now_A": 2.57, "W_to_that_A": 2.57, "over_the_lowest_form_eV": {"r²SCAN": 0.04}}, {"form": "C", "W": {"neighbours_A": {"Ru": [2.65, 2.65, 2.65, 2.65, 2.65, 2.66, 2.71, 2.72, 2.72, 2.72, 2.72, 2.76]}, "next_atom_beyond_those_A": 3.77, "Voronoi_volume_A3": 13.7, "from_the_nearest_Ru_site_A": 0.0, "Bader_charge_e": 0.91}, "emptiest_Ru_site_before_it_was_emptied": {"neighbours_A": {"Ru": [2.64, 2.64, 2.64, 2.64, 2.64, 2.64, 2.7, 2.7, 2.7, 2.7, 2.7, 2.7]}, "next_atom_beyond_those_A": 3.78, "Voronoi_volume_A3": 13.5}, "nearest_atom_to_that_site_now_A": 2.6, "W_to_that_A": 4.65, "over_the_lowest_form_eV": {"r²SCAN": 0.07}}, {"form": "D", "W": {"neighbours_A": {"Ru": [2.65, 2.65, 2.65, 2.65, 2.66, 2.66, 2.72, 2.72, 2.72, 2.72, 2.73, 2.73]}, "next_atom_beyond_those_A": 3.78, "Voronoi_volume_A3": 13.7, "from_the_nearest_Ru_site_A": 0.0, "Bader_charge_e": 0.91}, "emptiest_Ru_site_before_it_was_emptied": {"neighbours_A": {"Ru": [2.64, 2.64, 2.64, 2.64, 2.64, 2.64, 2.7, 2.7, 2.7, 2.7, 2.7, 2.7]}, "next_atom_beyond_those_A": 3.78, "Voronoi_volume_A3": 13.5}, "nearest_atom_to_that_site_now_A": 2.61, "W_to_that_A": 6.02, "over_the_lowest_form_eV": {"r²SCAN": 0.08}}], "lowest_form_over_the_lowest_state_of_W_here_eV": {"r²SCAN": 2.81, "PBEsol": 3.04, "RPBE": 2.64}, "main_hops": [{"hop": 1, "between_forms": ["B", "B"], "atoms_that_move_A": [["W", 2.49]], "W_at_the_top": {"neighbours_A": {"Ru": [2.45, 2.45, 2.45, 2.46]}, "next_atom_beyond_those_A": 2.98, "Voronoi_volume_A3": 17.3, "Bader_charge_e": 0.87}, "top_over_its_two_ends_eV": {"r²SCAN": [1.81, 1.81]}, "top_over_the_lowest_form_eV": {"r²SCAN": 1.85}}, {"hop": 2, "between_forms": ["C", "B"], "atoms_that_move_A": [["Ru", 2.67]], "Ru_at_the_top": {"neighbours_A": {"Ru": [2.4, 2.44, 2.44, 2.54, 2.79, 2.8, 2.83, 2.84]}, "next_atom_beyond_those_A": 3.45, "Voronoi_volume_A3": 16.7, "Bader_charge_e": 0.08}, "top_over_its_two_ends_eV": {"r²SCAN": [2.29, 2.33]}, "top_over_the_lowest_form_eV": {"r²SCAN": 2.37}}, {"hop": 3, "between_forms": ["D", "A"], "atoms_that_move_A": [["Ru", 2.57]], "Ru_at_the_top": {"neighbours_A": {"Ru": [2.45, 2.45, 2.45, 2.45]}, "next_atom_beyond_those_A": 2.94, "Voronoi_volume_A3": 17.2, "Bader_charge_e": 0.08}, "top_over_its_two_ends_eV": {"r²SCAN": [2.3, 2.38]}, "top_over_the_lowest_form_eV": {"r²SCAN": 2.38}}, {"hop": 4, "between_forms": ["D", "C"], "atoms_that_move_A": [["Ru", 2.69]], "Ru_at_the_top": {"neighbours_A": {"Ru": [2.39, 2.44, 2.44, 2.55, 2.8, 2.81, 2.81, 2.82]}, "next_atom_beyond_those_A": 3.47, "Voronoi_volume_A3": 16.7, "Bader_charge_e": 0.09}, "top_over_its_two_ends_eV": {"r²SCAN": [2.38, 2.38]}, "top_over_the_lowest_form_eV": {"r²SCAN": 2.46}}], "lowest_route_in_any_direction": {"hops_in_a_repeat": 14, "repeat_A": 4.26, "highest_hop": 4, "migration_barrier_eV": {"r²SCAN": 2.46, "PBEsol": 2.52, "RPBE": 2.26}}}, {"defect": "W as an interstitial, or on a site beside an interstitial Ru atom", "not_calculated": "The learned potential put this defect's forms, and any routes that it found, over 1 eV above another's."}], "at_the_boundary": [{"defect": "W on a site", "searched": {"PET-MAD": {"starts": 22, "forms": 6}, "r²SCAN": {"forms": 6}}, "forms": [{"form": "A", "W": {"height_A": 1.65, "neighbours_A": {"Ru": [2.61, 2.65, 2.65, 2.65, 2.68, 2.68, 2.72, 2.77, 2.78, 2.8, 2.86]}, "next_atom_beyond_those_A": 3.41, "Voronoi_volume_A3": 15.0, "from_the_nearest_Ru_site_A": 0.14, "Bader_charge_e": 0.9}, "over_the_lowest_form_eV": {"r²SCAN": 0.0}}, {"form": "B", "W": {"height_A": 4.33, "neighbours_A": {"Ru": [2.63, 2.66, 2.66, 2.66, 2.68, 2.69, 2.69, 2.71, 2.71, 2.72, 2.74, 2.76]}, "next_atom_beyond_those_A": 3.64, "Voronoi_volume_A3": 13.8, "from_the_nearest_Ru_site_A": 0.01, "Bader_charge_e": 0.91}, "over_the_lowest_form_eV": {"r²SCAN": 0.02}}, {"form": "C", "W": {"height_A": 1.16, "neighbours_A": {"Ru": [2.36, 2.53, 2.55, 2.61, 2.61, 2.64, 2.7, 2.74, 2.81, 2.85]}, "next_atom_beyond_those_A": 3.63, "Voronoi_volume_A3": 14.2, "from_the_nearest_Ru_site_A": 0.05, "Bader_charge_e": 0.88}, "over_the_lowest_form_eV": {"r²SCAN": 0.04}}], "lowest_form_over_the_lowest_state_of_W_here_eV": {"r²SCAN": 0.0, "PBEsol": 0.0, "RPBE": 0.0}}, {"defect": "W in place of Ru, with one Ru vacancy", "searched": {"PET-MAD": {"starts": 194, "forms": 174, "paths": 480}, "r²SCAN": {"forms": 25, "paths": 26, "further_tops_looked_at": 14}}, "forms": [{"form": "A", "W": {"height_A": 0.52, "neighbours_A": {"Ru": [2.55, 2.62, 2.62, 2.76, 2.77, 2.88, 2.9, 2.96, 2.97]}, "next_atom_beyond_those_A": 3.28, "Voronoi_volume_A3": 17.8, "from_the_nearest_Ru_site_A": 0.65, "Bader_charge_e": 0.86}, "emptiest_Ru_site_before_it_was_emptied": {"height_A": 1.16, "neighbours_A": {"Ru": [2.32, 2.52, 2.55, 2.57, 2.61, 2.63, 2.64, 2.79, 2.8, 2.83]}, "next_atom_beyond_those_A": 3.63, "Voronoi_volume_A3": 14.0}, "nearest_atom_to_that_site_now_A": 1.68, "W_to_that_A": 1.68, "over_the_lowest_form_eV": {"r²SCAN": 0.0}}, {"form": "B", "W": {"height_A": 1.58, "neighbours_A": {"Ru": [2.6, 2.63, 2.65, 2.66, 2.68, 2.7, 2.7, 2.85, 2.92, 2.94]}, "next_atom_beyond_those_A": 3.27, "Voronoi_volume_A3": 16.0, "from_the_nearest_Ru_site_A": 0.22, "Bader_charge_e": 0.89}, "emptiest_Ru_site_before_it_was_emptied": {"height_A": 1.16, "neighbours_A": {"Ru": [2.32, 2.52, 2.55, 2.57, 2.61, 2.63, 2.64, 2.79, 2.8, 2.83]}, "next_atom_beyond_those_A": 3.63, "Voronoi_volume_A3": 14.0}, "nearest_atom_to_that_site_now_A": 1.99, "W_to_that_A": 2.5, "over_the_lowest_form_eV": {"r²SCAN": 0.11}}, {"form": "C", "W": {"height_A": 1.41, "neighbours_A": {"Ru": [2.56, 2.65, 2.65, 2.67, 2.75, 2.78, 2.79, 2.88, 2.99, 3.04, 3.11, 3.21]}, "next_atom_beyond_those_A": 3.51, "Voronoi_volume_A3": 16.3, "from_the_nearest_Ru_site_A": 0.43, "Bader_charge_e": 0.86}, "emptiest_Ru_site_before_it_was_emptied": {"height_A": 1.16, "neighbours_A": {"Ru": [2.32, 2.52, 2.55, 2.57, 2.61, 2.63, 2.64, 2.79, 2.8, 2.83]}, "next_atom_beyond_those_A": 3.63, "Voronoi_volume_A3": 14.0}, "nearest_atom_to_that_site_now_A": 2.0, "W_to_that_A": 2.35, "over_the_lowest_form_eV": {"r²SCAN": 0.18}}, {"form": "D", "W": {"height_A": 1.18, "neighbours_A": {"Ru": [2.36, 2.5, 2.54, 2.61, 2.62, 2.62, 2.68, 2.77, 2.83, 2.83]}, "next_atom_beyond_those_A": 3.59, "Voronoi_volume_A3": 14.0, "from_the_nearest_Ru_site_A": 0.05, "Bader_charge_e": 0.87}, "emptiest_Ru_site_before_it_was_emptied": {"height_A": 1.16, "neighbours_A": {"Ru": [2.32, 2.52, 2.55, 2.57, 2.61, 2.63, 2.64, 2.79, 2.8, 2.83]}, "next_atom_beyond_those_A": 3.63, "Voronoi_volume_A3": 14.0}, "nearest_atom_to_that_site_now_A": 2.01, "W_to_that_A": 3.82, "over_the_lowest_form_eV": {"r²SCAN": 0.4}}, {"form": "E", "W": {"height_A": 1.18, "neighbours_A": {"Ru": [2.36, 2.5, 2.53, 2.58, 2.62, 2.69, 2.7, 2.75, 2.82, 2.86]}, "next_atom_beyond_those_A": 3.59, "Voronoi_volume_A3": 14.1, "from_the_nearest_Ru_site_A": 0.09, "Bader_charge_e": 0.86}, "emptiest_Ru_site_before_it_was_emptied": {"height_A": 1.16, "neighbours_A": {"Ru": [2.32, 2.52, 2.55, 2.57, 2.61, 2.63, 2.64, 2.79, 2.8, 2.83]}, "next_atom_beyond_those_A": 3.63, "Voronoi_volume_A3": 14.0}, "nearest_atom_to_that_site_now_A": 2.02, "W_to_that_A": 3.72, "over_the_lowest_form_eV": {"r²SCAN": 0.4}}, {"form": "F", "W": {"height_A": 1.65, "neighbours_A": {"Ru": [2.59, 2.64, 2.65, 2.65, 2.69, 2.69, 2.75, 2.76, 2.76, 2.79, 2.84]}, "next_atom_beyond_those_A": 3.41, "Voronoi_volume_A3": 14.9, "from_the_nearest_Ru_site_A": 0.14, "Bader_charge_e": 0.89}, "emptiest_Ru_site_before_it_was_emptied": {"height_A": 1.16, "neighbours_A": {"Ru": [2.32, 2.52, 2.55, 2.57, 2.61, 2.63, 2.64, 2.79, 2.8, 2.83]}, "next_atom_beyond_those_A": 3.63, "Voronoi_volume_A3": 14.0}, "nearest_atom_to_that_site_now_A": 2.02, "W_to_that_A": 4.58, "over_the_lowest_form_eV": {"r²SCAN": 0.45}}, {"form": "G", "W": {"height_A": 1.2, "neighbours_A": {"Ru": [2.38, 2.47, 2.53, 2.61, 2.62, 2.71, 2.86, 2.88, 2.99]}, "next_atom_beyond_those_A": 3.4, "Voronoi_volume_A3": 16.5, "from_the_nearest_Ru_site_A": 0.29, "Bader_charge_e": 0.87}, "emptiest_Ru_site_before_it_was_emptied": {"height_A": 1.78, "neighbours_A": {"Ru": [2.6, 2.61, 2.63, 2.64, 2.66, 2.68, 2.68, 2.69, 2.75, 2.76, 2.8]}, "next_atom_beyond_those_A": 3.56, "Voronoi_volume_A3": 14.6}, "nearest_atom_to_that_site_now_A": 2.36, "W_to_that_A": 2.36, "over_the_lowest_form_eV": {"r²SCAN": 1.26}}, {"form": "H", "W": {"height_A": 1.63, "neighbours_A": {"Ru": [2.59, 2.65, 2.65, 2.68, 2.68, 2.71, 2.72, 2.77, 2.79, 2.81, 2.87]}, "next_atom_beyond_those_A": 3.39, "Voronoi_volume_A3": 15.1, "from_the_nearest_Ru_site_A": 0.16, "Bader_charge_e": 0.89}, "emptiest_Ru_site_before_it_was_emptied": {"height_A": 1.78, "neighbours_A": {"Ru": [2.6, 2.61, 2.63, 2.64, 2.66, 2.68, 2.68, 2.69, 2.75, 2.76, 2.8]}, "next_atom_beyond_those_A": 3.56, "Voronoi_volume_A3": 14.6}, "nearest_atom_to_that_site_now_A": 2.52, "W_to_that_A": 3.73, "over_the_lowest_form_eV": {"r²SCAN": 1.32}}, {"form": "I", "W": {"height_A": 1.18, "neighbours_A": {"Ru": [2.36, 2.52, 2.56, 2.62, 2.64, 2.64, 2.67, 2.78, 2.82, 2.86]}, "next_atom_beyond_those_A": 3.61, "Voronoi_volume_A3": 14.3, "from_the_nearest_Ru_site_A": 0.03, "Bader_charge_e": 0.88}, "emptiest_Ru_site_before_it_was_emptied": {"height_A": 1.78, "neighbours_A": {"Ru": [2.6, 2.61, 2.63, 2.64, 2.66, 2.68, 2.68, 2.69, 2.75, 2.76, 2.8]}, "next_atom_beyond_those_A": 3.56, "Voronoi_volume_A3": 14.6}, "nearest_atom_to_that_site_now_A": 2.56, "W_to_that_A": 4.59, "over_the_lowest_form_eV": {"r²SCAN": 1.39}}], "main_hops": [{"hop": 1, "between_forms": ["G", "C"], "atoms_that_move_A": [["W", 2.08]], "W_at_the_top": {"height_A": 1.17, "neighbours_A": {"Ru": [2.4, 2.48, 2.5, 2.54, 2.69, 2.88]}, "next_atom_beyond_those_A": 3.06, "Voronoi_volume_A3": 17.3, "Bader_charge_e": 0.88}, "top_over_its_two_ends_eV": {"r²SCAN": [0.07, 1.15]}, "top_over_the_lowest_form_eV": {"r²SCAN": 1.33}}, {"hop": 2, "between_forms": ["B", "E"], "atoms_that_move_A": [["Ru", 2.53], ["W", 2.49]], "W_at_the_top": {"height_A": 1.16, "neighbours_A": {"Ru": [2.44, 2.52, 2.53, 2.53, 2.57, 2.62, 2.84, 2.91]}, "next_atom_beyond_those_A": 3.11, "Voronoi_volume_A3": 15.3, "Bader_charge_e": 0.86}, "top_over_its_two_ends_eV": {"r²SCAN": [1.3, 1.01]}, "top_over_the_lowest_form_eV": {"r²SCAN": 1.42}}, {"hop": 3, "between_forms": ["A", "one that isn't listed"], "atoms_that_move_A": [["Ru", 2.51]], "Ru_at_the_top": {"height_A": 1.27, "neighbours_A": {"W": [2.38], "Ru": [2.45, 2.47, 2.57, 2.64, 2.79, 2.81, 2.95]}, "next_atom_beyond_those_A": 3.27, "Voronoi_volume_A3": 16.4, "Bader_charge_e": -0.15}, "top_over_the_lowest_form_eV": {"r²SCAN": 1.56}}, {"hop": 4, "between_forms": ["one that isn't listed", "one that isn't listed"], "atoms_that_move_A": [["Ru", 2.55]], "Ru_at_the_top": {"height_A": 1.18, "neighbours_A": {"Ru": [2.36, 2.47, 2.49, 2.58, 2.68, 2.81, 2.97]}, "next_atom_beyond_those_A": 3.04, "Voronoi_volume_A3": 17.0, "Bader_charge_e": 0.05}, "top_over_the_lowest_form_eV": {"r²SCAN": 1.58}}, {"hop": 5, "between_forms": ["H", "F"], "atoms_that_move_A": [["Ru", 2.57]], "Ru_at_the_top": {"height_A": 1.22, "neighbours_A": {"Ru": [2.37, 2.44, 2.5, 2.59, 2.66, 2.75, 2.85, 2.94]}, "next_atom_beyond_those_A": 3.15, "Voronoi_volume_A3": 16.3, "Bader_charge_e": -0.01}, "top_over_its_two_ends_eV": {"r²SCAN": [0.32, 1.2]}, "top_over_the_lowest_form_eV": {"r²SCAN": 1.65}}, {"hop": 6, "between_forms": ["one that isn't listed", "one that isn't listed"], "atoms_that_move_A": [["Ru", 2.53]], "Ru_at_the_top": {"height_A": 1.19, "neighbours_A": {"Ru": [2.36, 2.44, 2.51, 2.57, 2.74, 2.75, 2.77]}, "next_atom_beyond_those_A": 3.01, "Voronoi_volume_A3": 16.2, "Bader_charge_e": 0.0}, "top_over_the_lowest_form_eV": {"r²SCAN": 1.65}}, {"hop": 7, "between_forms": ["I", "D"], "atoms_that_move_A": [["Ru", 2.57]], "Ru_at_the_top": {"height_A": 1.21, "neighbours_A": {"Ru": [2.36, 2.42, 2.48, 2.6, 2.68, 2.77, 2.87, 2.93]}, "next_atom_beyond_those_A": 3.15, "Voronoi_volume_A3": 16.3, "Bader_charge_e": 0.01}, "top_over_its_two_ends_eV": {"r²SCAN": [0.31, 1.31]}, "top_over_the_lowest_form_eV": {"r²SCAN": 1.71}}], "lowest_route_along_[1-100]": {"hops_in_a_repeat": 12, "repeat_A": {"[1-100]": 4.68, "[22-4-3]": 0.0}, "highest_hop": 5, "migration_barrier_eV": {"r²SCAN": 1.65, "PBEsol": 1.78, "RPBE": 1.51}}, "lowest_route_along_[22-4-3]": {"hops_in_a_repeat": 22, "repeat_A": {"[1-100]": 0.0, "[22-4-3]": 6.89}, "highest_hop": 7, "migration_barrier_eV": {"r²SCAN": 1.71, "PBEsol": 1.88, "RPBE": 1.57}}}, {"defect": "W as an interstitial, or on a site beside an interstitial Ru atom", "searched": {"PET-MAD": {"starts": 143, "forms": 51, "paths": 1075}, "r²SCAN": {"forms": 30, "paths": 14, "further_tops_looked_at": 11}}, "forms": [{"form": "A", "W": {"height_A": 0.0, "neighbours_A": {"Ru": [2.55, 2.66, 2.66, 2.74, 2.74, 2.79, 2.79, 2.85, 2.85, 2.91, 2.92, 3.03, 3.04]}, "next_atom_beyond_those_A": 3.57, "Voronoi_volume_A3": 15.3, "from_the_nearest_Ru_site_A": 0.14, "Bader_charge_e": 0.85}, "Ru_atom_farthest_off_a_site": {"height_A": 0.01, "neighbours_A": {"Ru": [2.35, 2.36, 2.46, 2.46, 2.52, 2.52, 2.61, 2.75], "W": [2.55]}, "next_atom_beyond_those_A": 3.11, "Voronoi_volume_A3": 12.3, "from_the_nearest_Ru_site_A": 2.06}, "W_to_that_A": 2.55, "host_atoms_well_off_their_sites": 1, "over_the_lowest_form_eV": {"r²SCAN": 0.0}}, {"form": "B", "W": {"height_A": 1.73, "neighbours_A": {"Ru": [2.6, 2.61, 2.65, 2.68, 2.71, 2.71, 2.72, 2.75, 2.77, 2.8, 2.81]}, "next_atom_beyond_those_A": 3.57, "Voronoi_volume_A3": 15.0, "from_the_nearest_Ru_site_A": 0.13, "Bader_charge_e": 0.9}, "Ru_atom_farthest_off_a_site": {"height_A": 0.01, "neighbours_A": {"Ru": [2.34, 2.34, 2.46, 2.46, 2.51, 2.52, 2.52, 2.59, 2.72]}, "next_atom_beyond_those_A": 3.12, "Voronoi_volume_A3": 12.2, "from_the_nearest_Ru_site_A": 2.03}, "W_to_that_A": 4.19, "host_atoms_well_off_their_sites": 1, "over_the_lowest_form_eV": {"r²SCAN": 0.02}}, {"form": "C", "W": {"height_A": 2.68, "neighbours_A": {"Ru": [2.58, 2.6, 2.6, 2.67, 2.68, 2.69, 2.69, 2.74, 2.77, 2.79, 2.8, 2.81]}, "next_atom_beyond_those_A": 3.7, "Voronoi_volume_A3": 13.9, "from_the_nearest_Ru_site_A": 0.07, "Bader_charge_e": 0.9}, "Ru_atom_farthest_off_a_site": {"height_A": 0.02, "neighbours_A": {"Ru": [2.34, 2.35, 2.46, 2.46, 2.51, 2.51, 2.52, 2.58, 2.71]}, "next_atom_beyond_those_A": 3.11, "Voronoi_volume_A3": 12.1, "from_the_nearest_Ru_site_A": 2.03}, "W_to_that_A": 3.81, "host_atoms_well_off_their_sites": 1, "over_the_lowest_form_eV": {"r²SCAN": 0.03}}, {"form": "D", "W": {"height_A": 0.0, "neighbours_A": {"Ru": [2.62, 2.69, 2.69, 2.77, 2.78, 2.78, 2.78, 2.83, 2.83, 2.98, 2.98, 3.02, 3.02]}, "next_atom_beyond_those_A": 3.6, "Voronoi_volume_A3": 15.9, "from_the_nearest_Ru_site_A": 0.1, "Bader_charge_e": 0.86}, "Ru_atom_farthest_off_a_site": {"height_A": 0.0, "neighbours_A": {"Ru": [2.34, 2.34, 2.46, 2.46, 2.52, 2.52, 2.53, 2.74], "W": [2.62]}, "next_atom_beyond_those_A": 3.12, "Voronoi_volume_A3": 12.2, "from_the_nearest_Ru_site_A": 2.05}, "W_to_that_A": 2.62, "host_atoms_well_off_their_sites": 1, "over_the_lowest_form_eV": {"r²SCAN": 0.09}}, {"form": "E", "W": {"height_A": 1.2, "neighbours_A": {"Ru": [2.43, 2.52, 2.56, 2.57, 2.59, 2.62, 2.62, 2.73, 2.84, 2.85, 2.9]}, "next_atom_beyond_those_A": 3.6, "Voronoi_volume_A3": 13.8, "from_the_nearest_Ru_site_A": 0.18, "Bader_charge_e": 0.88}, "Ru_atom_farthest_off_a_site": {"height_A": 0.04, "neighbours_A": {"Ru": [2.33, 2.36, 2.45, 2.46, 2.52, 2.54, 2.59, 2.72], "W": [2.56]}, "next_atom_beyond_those_A": 3.09, "Voronoi_volume_A3": 12.2, "from_the_nearest_Ru_site_A": 2.01}, "W_to_that_A": 2.56, "host_atoms_well_off_their_sites": 1, "over_the_lowest_form_eV": {"r²SCAN": 0.13}}, {"form": "F", "W": {"height_A": 0.0, "neighbours_A": {"Ru": [2.37, 2.37, 2.45, 2.46, 2.53, 2.58, 2.58, 2.59, 2.79]}, "next_atom_beyond_those_A": 3.11, "Voronoi_volume_A3": 12.5, "from_the_nearest_Ru_site_A": 2.06, "Bader_charge_e": 0.85}, "over_the_lowest_form_eV": {"r²SCAN": 0.33}}, {"form": "G", "W": {"height_A": 0.16, "neighbours_A": {"Ru": [2.43, 2.48, 2.49, 2.57, 2.57, 2.69, 2.75, 2.84, 2.93]}, "next_atom_beyond_those_A": 3.17, "Voronoi_volume_A3": 15.0, "from_the_nearest_Ru_site_A": 1.62, "Bader_charge_e": 0.94}, "Ru_atom_farthest_off_a_site": {"height_A": 0.03, "neighbours_A": {"Ru": [2.39, 2.43, 2.56, 2.58, 2.58, 2.72, 2.83], "W": [2.57]}, "next_atom_beyond_those_A": 3.09, "Voronoi_volume_A3": 14.6, "from_the_nearest_Ru_site_A": 1.94}, "W_to_that_A": 2.57, "host_atoms_well_off_their_sites": 3, "over_the_lowest_form_eV": {"r²SCAN": 0.87}}], "main_hops": [{"hop": 1, "between_forms": ["E", "F"], "atoms_that_move_A": [["Ru", 2.32], ["W", 2.14]], "W_at_the_top": {"height_A": 0.23, "neighbours_A": {"Ru": [2.36, 2.45, 2.47, 2.53, 2.54, 2.58, 2.66, 2.74, 2.81, 2.93]}, "next_atom_beyond_those_A": 3.37, "Voronoi_volume_A3": 13.3, "Bader_charge_e": 0.87}, "top_over_its_two_ends_eV": {"r²SCAN": [1.33, 1.13]}, "top_over_the_lowest_form_eV": {"r²SCAN": 1.46}}, {"hop": 2, "between_forms": ["one that isn't listed", "one that isn't listed"], "atoms_that_move_A": [["Ru", 1.78]], "Ru_at_the_top": {"height_A": 0.51, "neighbours_A": {"Ru": [2.32, 2.48, 2.67, 2.69, 2.73, 2.8, 2.82, 2.9], "W": [2.35]}, "next_atom_beyond_those_A": 3.22, "Voronoi_volume_A3": 14.9, "Bader_charge_e": -0.11}, "top_over_the_lowest_form_eV": {"r²SCAN": 1.63}}, {"hop": 3, "between_forms": ["G", "F"], "atoms_that_move_A": [["Ru", 1.92], ["Ru", 1.7], ["Ru", 1.06], ["W", 0.88]], "W_at_the_top": {"height_A": 0.13, "neighbours_A": {"Ru": [2.37, 2.42, 2.45, 2.5, 2.52, 2.56, 2.57, 2.65, 2.7, 2.9]}, "next_atom_beyond_those_A": 3.26, "Voronoi_volume_A3": 12.5, "Bader_charge_e": 0.86}, "top_over_its_two_ends_eV": {"r²SCAN": [0.78, 1.32]}, "top_over_the_lowest_form_eV": {"r²SCAN": 1.65}}, {"hop": 4, "between_forms": ["one that isn't listed", "E"], "atoms_that_move_A": [["Ru", 1.91]], "Ru_at_the_top": {"height_A": 0.45, "neighbours_A": {"Ru": [2.32, 2.58, 2.63, 2.69, 2.69, 2.7, 2.73], "W": [2.38]}, "next_atom_beyond_those_A": 3.01, "Voronoi_volume_A3": 14.7, "Bader_charge_e": -0.14}, "top_over_the_lowest_form_eV": {"r²SCAN": 1.67}}, {"hop": 5, "between_forms": ["F", "A"], "atoms_that_move_A": [["W", 2.45], ["Ru", 2.43]], "W_at_the_top": {"height_A": 0.0, "neighbours_A": {"Ru": [2.3, 2.3, 2.35, 2.54, 2.74, 2.74, 2.76, 2.76]}, "next_atom_beyond_those_A": 3.09, "Voronoi_volume_A3": 13.9, "Bader_charge_e": 0.83}, "top_over_its_two_ends_eV": {"r²SCAN": [1.84, 2.17]}, "top_over_the_lowest_form_eV": {"r²SCAN": 2.17}}, {"hop": 6, "between_forms": ["F", "D"], "atoms_that_move_A": [["W", 2.69], ["Ru", 2.5]], "W_at_the_top": {"height_A": 0.0, "neighbours_A": {"Ru": [2.3, 2.3, 2.41, 2.6, 2.69, 2.69, 2.77, 2.78]}, "next_atom_beyond_those_A": 3.21, "Voronoi_volume_A3": 14.1, "Bader_charge_e": 0.82}, "top_over_its_two_ends_eV": {"r²SCAN": [1.9, 2.14]}, "top_over_the_lowest_form_eV": {"r²SCAN": 2.23}}], "lowest_route_along_[1-100]": {"hops_in_a_repeat": 6, "repeat_A": {"[1-100]": 4.68, "[22-4-3]": 0.0}, "highest_hop": 6, "migration_barrier_eV": {"r²SCAN": 2.23, "PBEsol": 2.44, "RPBE": 2.1}}, "lowest_route_along_[22-4-3]": {"hops_in_a_repeat": 12, "repeat_A": {"[1-100]": 0.0, "[22-4-3]": 6.89}, "highest_hop": 4, "migration_barrier_eV": {"r²SCAN": 1.67, "PBEsol": 1.79, "RPBE": 1.55}}}], "result": {"in the perfect crystal": {"carried_in_r²SCAN_by": "W in place of Ru, with one Ru vacancy", "activation_energy_eV": {"r²SCAN": 5.27, "PBEsol": 5.56, "RPBE": 4.9}}, "along [1-100]": {"carried_in_r²SCAN_by": "W in place of Ru, with one Ru vacancy", "activation_energy_eV": {"r²SCAN": 2.85, "PBEsol": 2.98, "RPBE": 2.63}}, "along [22-4-3]": {"carried_in_r²SCAN_by": "W in place of Ru, with one Ru vacancy", "activation_energy_eV": {"r²SCAN": 2.91, "PBEsol": 3.09, "RPBE": 2.69}}, "segregation_energy_eV_negative_if_bound": {"r²SCAN": -0.09, "PBEsol": -0.13, "RPBE": -0.08}, "easiest_top_over_the_lowest_state_in_the_perfect_crystal_eV": {"r²SCAN": 2.76, "PBEsol": 2.85, "RPBE": 2.55}, "easiest_direction_less_the_perfect_crystal_eV": {"r²SCAN": -2.42, "PBEsol": -2.57, "RPBE": -2.27}, "agreement": "The methods agree on the sign. In r²SCAN, PBEsol and RPBE the activation energy is lower along the boundary. They span 0.30 eV, or 12% of the largest.", "with_the_segregation_energy_counted": {"about": "That difference plus the segregation energy is the change in the activation energy of the flux of W, while it's dilute and in equilibrium with the perfect crystal. A strongly bound one soon fills its sites, and then gains less.", "easiest_direction_less_the_perfect_crystal_eV": {"r²SCAN": -2.51, "PBEsol": -2.71, "RPBE": -2.35}, "agreement": "The methods agree on the sign. In r²SCAN, PBEsol and RPBE that flux has a lower activation energy along the boundary. They span 0.36 eV, or 13% of the largest."}, "log10_rates": {"about": "The common logarithm of (kT/h) exp(−E/kT), per second, with that activation energy as E. The prefactor is assumed, and entropies and correlation are left out, so it may be off by a few powers of ten.", "at_100_C": {"easiest direction": {"r²SCAN": -25.6, "PBEsol": -27.4, "RPBE": -22.6, "spread": 4.8}, "perfect crystal": {"r²SCAN": -58.3, "PBEsol": -62.2, "RPBE": -53.3, "spread": 8.9}}, "at_400_C": {"easiest direction": {"r²SCAN": -8.2, "PBEsol": -9.2, "RPBE": -6.5, "spread": 2.7}, "perfect crystal": {"r²SCAN": -26.3, "PBEsol": -28.5, "RPBE": -23.5, "spread": 5.0}}}}, "structures": {"of": "W in place of Ru, with one Ru vacancy, at the boundary, relaxed in r²SCAN", "cell_A": [[4.6836, -6.8859, 0.0], [4.6836, 6.8859, 0.0], [0.0, 0.0, 25.7668]], "boundary_at_z_A": 12.88, "symbols": "Ru Ru Ru Ru Ru Ru Ru Ru Ru Ru Ru Ru Ru Ru Ru Ru Ru Ru Ru Ru Ru Ru Ru Ru Ru Ru Ru Ru Ru Ru Ru Ru Ru Ru Ru Ru Ru Ru Ru Ru Ru Ru Ru Ru Ru Ru Ru Ru Ru Ru Ru Ru Ru Ru Ru Ru Ru Ru Ru Ru Ru Ru Ru Ru Ru Ru Ru Ru Ru Ru Ru Ru Ru Ru Ru Ru Ru Ru Ru Ru Ru Ru Ru Ru Ru Ru Ru Ru Ru Ru Ru Ru Ru Ru Ru Ru Ru Ru Ru Ru Ru Ru Ru Ru Ru Ru Ru Ru Ru Ru Ru Ru Ru Ru Ru Ru Ru Ru W", "lowest_form_A": [[2.74, 0.72, 0.0], [4.29, 4.16, 0.0], [0.39, 1.71, 1.16], [1.95, 5.15, 1.16], [4.28, 6.17, 1.78], [2.75, 2.72, 1.78], [2.75, 2.72, 23.99], [4.28, 6.17, 23.99], [1.95, 5.15, 24.6], [0.39, 1.71, 24.6], [7.42, 0.72, 0.0], [8.97, 4.16, 0.0], [5.08, 1.71, 1.16], [6.63, 5.15, 1.16], [8.96, 6.17, 1.78], [7.43, 2.72, 1.78], [7.43, 2.72, 23.99], [8.96, 6.17, 23.99], [6.63, 5.15, 24.6], [5.08, 1.71, 24.6], [1.98, 0.39, 2.63], [0.36, 3.83, 2.63], [4.26, 1.45, 3.57], [2.77, 4.89, 3.57], [0.39, 5.96, 4.35], [1.95, 2.51, 4.36], [2.72, 0.13, 5.22], [4.29, 3.56, 5.22], [1.94, 4.64, 6.04], [0.39, 1.2, 6.04], [2.72, 2.25, 6.92], [4.28, 5.69, 6.9], [0.4, 3.3, 7.74], [1.96, 6.76, 7.72], [2.72, 4.36, 8.6], [4.28, 0.93, 8.59], [0.42, 5.45, 9.34], [1.93, 1.99, 9.49], [2.69, 6.51, 10.3], [4.26, 3.03, 10.32], [1.94, 4.14, 11.15], [0.39, 0.72, 11.18], [4.27, 5.16, 11.73], [1.94, 6.19, 12.88], [0.37, 2.77, 12.88], [4.3, 5.18, 14.05], [0.45, 0.74, 14.55], [1.97, 4.14, 14.63], [2.69, 6.53, 15.46], [4.25, 3.04, 15.46], [0.45, 5.45, 16.42], [1.96, 2.02, 16.32], [4.3, 0.93, 17.17], [2.74, 4.37, 17.17], [1.97, 6.77, 18.05], [0.4, 3.31, 18.03], [2.73, 2.25, 18.85], [4.29, 5.69, 18.87], [1.95, 4.65, 19.74], [0.4, 1.2, 19.73], [4.3, 3.56, 20.55], [2.73, 0.13, 20.55], [1.96, 2.51, 21.41], [0.39, 5.96, 21.42], [4.26, 1.45, 22.19], [2.77, 4.9, 22.2], [1.98, 0.39, 23.14], [0.36, 3.83, 23.14], [6.66, 0.39, 2.62], [5.04, 3.83, 2.63], [8.94, 1.45, 3.57], [7.45, 4.89, 3.58], [5.07, 5.96, 4.35], [6.63, 2.51, 4.35], [7.41, 0.12, 5.21], [8.98, 3.57, 5.21], [6.62, 4.64, 6.03], [5.07, 1.2, 6.03], [7.42, 2.25, 6.9], [8.97, 5.68, 6.9], [5.05, 3.32, 7.72], [6.63, 6.76, 7.74], [7.41, 4.38, 8.58], [8.97, 0.92, 8.6], [5.09, 5.44, 9.35], [6.58, 2.01, 9.34], [7.39, 6.52, 10.3], [9.0, 3.06, 10.29], [6.6, 4.16, 11.1], [5.06, 0.71, 11.13], [7.38, 1.76, 11.73], [8.96, 5.19, 11.73], [6.65, 6.18, 12.85], [5.04, 2.74, 12.88], [8.97, 5.21, 14.05], [7.41, 1.76, 14.04], [5.07, 0.73, 14.63], [6.62, 4.17, 14.66], [7.38, 6.53, 15.48], [9.03, 3.06, 15.47], [5.1, 5.43, 16.42], [6.6, 2.02, 16.42], [8.98, 0.93, 17.16], [7.42, 4.4, 17.18], [6.64, 6.77, 18.04], [5.06, 3.32, 18.04], [7.43, 2.26, 18.87], [8.98, 5.69, 18.86], [6.64, 4.65, 19.73], [5.08, 1.2, 19.73], [8.99, 3.57, 20.56], [7.41, 0.13, 20.56], [6.64, 2.52, 21.42], [5.08, 5.96, 21.42], [8.94, 1.45, 22.2], [7.46, 4.89, 22.19], [6.66, 0.39, 23.14], [5.04, 3.84, 23.14], [2.66, 1.76, 12.36]], "top_of_the_easiest_route_A": [[2.74, 0.72, 0.0], [4.29, 4.16, 0.0], [0.39, 1.71, 1.16], [1.95, 5.15, 1.16], [4.28, 6.17, 1.78], [2.75, 2.72, 1.78], [2.75, 2.72, 23.99], [4.28, 6.17, 23.99], [1.95, 5.15, 24.6], [0.39, 1.71, 24.6], [7.42, 0.72, 0.0], [8.97, 4.16, 0.0], [5.08, 1.71, 1.16], [6.63, 5.15, 1.16], [8.96, 6.17, 1.78], [7.43, 2.72, 1.78], [7.43, 2.72, 23.99], [8.96, 6.17, 23.99], [6.63, 5.15, 24.6], [5.08, 1.71, 24.6], [1.99, 0.39, 2.62], [0.37, 3.83, 2.62], [4.27, 1.45, 3.56], [2.78, 4.89, 3.56], [0.41, 5.95, 4.35], [1.97, 2.5, 4.35], [2.75, 0.12, 5.2], [4.32, 3.57, 5.2], [1.97, 4.63, 6.01], [0.42, 1.19, 6.03], [2.77, 2.24, 6.9], [4.32, 5.69, 6.87], [0.42, 3.31, 7.71], [1.98, 6.72, 7.7], [2.77, 4.34, 8.55], [4.35, 0.95, 8.6], [0.45, 5.45, 9.32], [1.93, 1.98, 9.33], [2.69, 6.42, 10.15], [4.39, 3.1, 10.3], [2.79, 1.64, 11.69], [4.43, 5.48, 11.7], [1.96, 6.18, 12.9], [0.41, 2.79, 12.88], [4.24, 5.19, 14.03], [2.67, 1.78, 14.02], [0.36, 0.72, 14.64], [1.91, 4.18, 14.67], [2.65, 6.55, 15.47], [4.27, 3.07, 15.53], [0.38, 5.45, 16.43], [1.87, 2.02, 16.43], [4.26, 0.94, 17.2], [2.69, 4.4, 17.21], [1.93, 6.78, 18.05], [0.35, 3.33, 18.06], [2.71, 2.26, 18.88], [4.26, 5.7, 18.88], [1.92, 4.65, 19.75], [0.37, 1.21, 19.74], [4.28, 3.58, 20.57], [2.7, 0.14, 20.57], [1.94, 2.52, 21.42], [0.37, 5.96, 21.42], [4.24, 1.46, 22.2], [2.76, 4.9, 22.2], [1.98, 0.39, 23.15], [0.36, 3.84, 23.14], [6.67, 0.39, 2.62], [5.05, 3.83, 2.63], [8.95, 1.45, 3.56], [7.46, 4.89, 3.56], [5.1, 5.95, 4.34], [6.65, 2.5, 4.35], [7.43, 0.12, 5.19], [9.0, 3.56, 5.2], [6.65, 4.62, 6.03], [5.1, 1.2, 6.02], [7.44, 2.23, 6.89], [9.0, 5.69, 6.87], [5.12, 3.31, 7.74], [6.69, 6.75, 7.71], [7.46, 4.35, 8.57], [9.03, 0.95, 8.57], [5.17, 5.42, 9.32], [6.71, 1.97, 9.43], [7.38, 6.48, 10.25], [9.09, 3.08, 10.23], [6.68, 4.13, 11.15], [5.26, 0.79, 11.22], [8.02, 1.33, 11.66], [9.02, 5.24, 11.72], [6.67, 6.21, 12.92], [4.99, 2.81, 12.92], [8.93, 5.17, 14.04], [7.28, 1.83, 13.86], [5.04, 0.74, 14.61], [6.58, 4.17, 14.65], [7.34, 6.53, 15.49], [8.93, 3.04, 15.48], [5.07, 5.46, 16.41], [6.56, 2.02, 16.4], [8.93, 0.94, 17.2], [7.38, 4.39, 17.2], [6.61, 6.77, 18.06], [5.04, 3.32, 18.06], [7.39, 2.26, 18.88], [8.94, 5.7, 18.88], [6.61, 4.65, 19.75], [5.05, 1.21, 19.74], [8.96, 3.57, 20.57], [7.39, 0.13, 20.57], [6.62, 2.52, 21.42], [5.06, 5.96, 21.42], [8.93, 1.45, 22.2], [7.44, 4.89, 22.2], [6.66, 0.39, 23.14], [5.04, 3.84, 23.14], [2.05, 4.09, 11.29]]}, "notes_on_the_results": {"doubts": ["For W as an interstitial, or on a site beside an interstitial Ru atom, at the boundary: in this narrow cell it can travel through its periodic image, by a closed row of displaced atoms or by leaving a part of itself behind, which is no lone defect's route. Such forms, and the hops whose proposed paths do so, were set aside. "]}, "run_times": ["search for forms and paths on the learned potential PET-MAD, 39 runs (95 to 121 atoms): 1 to 2,807 s each on 8 vCPUs (AMD EPYC, AMD EPYC 9755, Intel Xeon).", "search for forms and paths on the learned potential PET-MAD, 5 runs (119 to 121 atoms): 31 to 2,338 s each on 16 vCPUs (AMD EPYC, AMD EPYC 9755, Intel Xeon).", "force constants on the learned potential PET-MAD, from which DFT's optimiser starts, 37 runs (119 to 121 atoms): 32 to 222 s each on 8 vCPUs (AMD EPYC, AMD EPYC 9755, Intel Xeon).", "r²SCAN relaxations of forms, paths and saddles in the DFT code, 45 runs (119 to 121 atoms): 12 to 173 s each on one H100.", "r²SCAN single point, with a search for lower electronic states, in the DFT code, 32 runs (119 to 121 atoms): 38 to 55 s each on one H100.", "PBEsol stresses of the perfect crystal, for its lattice, in the DFT code (2 atoms): 13 s on 16 vCPUs (AMD EPYC).", "PBEsol single point, with a search for lower electronic states, in the DFT code, 11 runs (119 to 121 atoms): 20 to 29 s each on one H100.", "RPBE stresses of the perfect crystal, for its lattice, in the DFT code (2 atoms): 13 s on 16 vCPUs (AMD EPYC).", "RPBE single point, with a search for lower electronic states, in the DFT code, 11 runs (119 to 121 atoms): 21 to 28 s each on one H100.", "r²SCAN single point, with a search for lower electronic states, in the DFT code (120 atoms): 45 s on one H200.", "PBEsol single point, with a search for lower electronic states, in the DFT code (120 atoms): 21 s on one H200.", "RPBE single point, with a search for lower electronic states, in the DFT code (120 atoms): 20 s on one H200.", "r²SCAN relaxations of forms, paths and saddles in the DFT code, 18 runs (95 to 96 atoms): 200 to 1,096 s each on 8 vCPUs (AMD EPYC, Intel Xeon).", "r²SCAN single point, with a search for lower electronic states, in the DFT code, 10 runs (95 to 96 atoms): 676 to 2,113 s each on 8 vCPUs (AMD EPYC, AMD EPYC 9755, Intel Xeon).", "PBEsol single point, with a search for lower electronic states, in the DFT code, 5 runs (95 to 96 atoms): 238 to 906 s each on 8 vCPUs (AMD EPYC, Intel Xeon).", "RPBE single point, with a search for lower electronic states, in the DFT code, 5 runs (95 to 96 atoms): 251 to 493 s each on 8 vCPUs (AMD EPYC)."]}